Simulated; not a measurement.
{"formula": "Ba2YCu3O7", "space_group": "Pmmm", "property": "sound speeds, the Debye temperature, and rough estimates of the thermal conductivity", "method": {"name": "Christoffel's equation for sound, starting from the crystal as relaxed in PBEsol", "program": "dft", "run_in": "PBEsol", "by_quantity": ["Debye temperature, longitudinal speed of sound, transverse speed of sound: PBEsol, from the elastic constants"], "in_general": "The elastic constants, from strained cells in the ground state's own method, give the speeds and the Debye temperature. Cahill's model gives the conductivity of a glass, and Slack's formula a rough one for the crystal, with no scattering calculated and the anharmonicity guessed from Poisson's ratio. In our test on 51 measured crystals, with r²SCAN's elastic constants, Slack's was typically off by a factor of 2.6, either way. The ground state's own program gives the stresses. Our own scripts fit the elastic constants to them, and apply the published formulas."}, "structure": {"cell": {"a": 3.786, "b": 3.859, "c": 11.5}, "sites": [["Ba", "2q", 0, 0, 0.319], ["Y", "1a", 0, 0, 0], ["Cu", "1h", 0.5, 0.5, 0.5], ["Cu", "2t", 0.5, 0.5, 0.1489], ["O", "1d", 0.5, 0, 0.5], ["O", "2r", 0, 0.5, 0.1222], ["O", "2s", 0.5, 0, 0.1232], ["O", "2t", 0.5, 0.5, 0.3385]], "relaxed_in": "PBEsol", "starting_structure": "a measured one from the Crystallography Open Database"}, "values": {"longitudinal_sound_speed_of_a_polycrystal_in_km/s": 5.72, "shear_sound_speed_of_a_polycrystal_in_km/s": 3.08, "Debye_mean_of_the_sound_speeds_in_km/s": 3.41, "highest_sound_speed_in_any_direction_in_km/s": 6.53, "lowest_sound_speed_in_any_direction_in_km/s": 2.67, "acoustic_impedance_of_a_polycrystal_in_MRayl": 37.7, "Debye_temperature_from_the_elastic_constants_in_K": 433, "least_lattice_thermal_conductivity_at_300_K_by_Cahill's_model_in_W/(m_K)": 1.04, "lattice_thermal_conductivity_at_300_K_by_Slack's_formula_in_W/(m_K)": null}, "notes_on_the_results": {"notes": ["Sound, from the elastic constants by the DFT code's PBEsol: in a polycrystal 5.72 km/s lengthwise and 3.08 in shear, from a bulk modulus of 132 GPa, a shear modulus of 62.6 GPa and a density of 6.58 g/cm³. Its acoustic impedance is 37.7 MRayl.", "The three waves' speeds in km/s are 5.98, 3.71 and 2.67 along a; 6.28, 3.71 and 2.90 along b; 5.15, 2.90 and 2.67 along c. Over all directions they range from 2.67 to 6.53.", "Debye temperature: 433 K, from a mean speed of 3.41 km/s, which is over the single crystal's directions and weights the slowest waves most.", "Cahill's model gives 1.04 W/(m K) at 300 K for the conductivity that its lattice would have as a glass, which is roughly the least that it could have.", "In PBEsol it is a metal, whose electrons carry and scatter heat, so Slack's estimate is left out."]}, "run_times": {"this_calculation": ["PBEsol relaxation in a fixed cell for the elastic constants, 6 runs (13 atoms, 1,944 k-points): from 1.8 min (5 steps) to 3.5 min (6 steps) on 16 vCPUs (AMD EPYC), summing to 15 min."]}}